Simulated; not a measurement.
{"formula": "Zr7In", "space_group": "Fm-3m", "property": "orbital make-up of the electronic states", "method": {"name": "r²SCAN, with Löwdin's projections of the states", "program": "our DFT code", "known_error": "In our tests on 61 crystals, our DFT code and VASP agreed within 0.05 eV on a centre and 1 point on a share nine times in ten, but another choice of orbitals often changes a share by 10 to 60% of itself, and typically moves a centre by 0.1 eV, or by 0.3 for an early metal's d and 0.7 for a metal's p."}, "notes": ["Our DFT code projects the states on free atoms' orbitals, made orthogonal by Löwdin's method, and our own script averages over energy, so counts and shares are approximate.", "A shell's centre is the mean energy of the middle 80% of its filled states, over all its element's atoms, and its marks are the means around their 10% and 90% points. Its count includes its share of the bonds, so a formally empty shell has one too.", "Energies are from the Fermi level, and states are counted down to −17 eV. A shell may have gaps between its marks, so its centre is a mean and needn't be a level. Weight in a distant band can pull a mark far out, and the centre too.", "Densities of states are of both spins, and are converged to about 5%, except beside narrow peaks and in dips. Those at the Fermi level are averaged over about 0.1 eV, so beside a steep edge they take in its tail.", "The rest of the states lies in shells that aren't named, such as most elements' outer s, or in no orbital, as between the atoms. Most metals' empty p shells aren't projected on, so their neighbours' counts and shares take in part of that weight.", "These states are calculated without spin–orbit coupling, which would split In 5p."], "values": {"filled_shells": {"Zr 4d": {"electrons_per_atom": 3.1, "centre_eV": -1.32, "lower_mark_eV": -2.8, "upper_mark_eV": -0.2}, "In 5s": {"electrons_per_atom": 1.1, "centre_eV": -6.02, "lower_mark_eV": -6.7, "upper_mark_eV": -3.9}, "In 5p": {"electrons_per_atom": 2.6, "centre_eV": -2.03, "lower_mark_eV": -3.8, "upper_mark_eV": -0.4}}, "states_at_the_fermi_level_per_eV_per_atom": 1.22, "mean_states_per_eV_per_atom_in_ranges_from_the_fermi_level": {"−1.5 to 0 eV": 1.22, "−0.3 to 0 eV": 1.38, "0 to 0.3 eV": 1.2, "0 to 1.5 eV": 1.08}, "shares_at_the_fermi_level_percent": {"Zr 4d": 87, "In 5p": 2, "the rest": 10}, "states_at_the_fermi_level_per_eV_per_atom_of_its_element": {"Zr 4d": 1.21, "In 5s": 0.014, "In 5p": 0.24}}, "structure": {"cell": {"a": 9.025}, "sites": [["Zr", "4a", 0, 0, 0], ["Zr", "24d", 0, 0.25, 0.25], ["In", "4b", 0.5, 0.5, 0.5]], "relaxed_in": "r²SCAN", "starting_structure": "a calculated one from the Alexandria database"}, "ground_state": {"method": "r²SCAN", "program": "our DFT code", "energy_above_hull_meV_per_atom": 82, "magnetic_order": "none"}, "notes_on_the_results": {"notes": ["Within 1.5 eV of the Fermi level the density of states, per eV and atom and averaged over about 0.1 eV, is highest (1.68) at −0.30 eV. It stays above half of that from −0.83 to +0.97 eV. Within 1.5 eV of the Fermi level it is lowest (0.66) at the upper end of that range."]}, "run_times": {"this_property": ["Our DFT code, r²SCAN single point with density of states (8 atoms, 7×7×7 k-mesh, 13×13×13 k-mesh for the density of states): 20 s on 4 vCPUs (AMD EPYC)."]}}